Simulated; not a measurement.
{"formula": "MoNi3Rh3", "space_group": "P6_3/m", "property": "relaxed structure and formation energy", "method": {"name": "r²SCAN", "program": "dft", "known_error": "On magnetic metals in our tests, it missed measured formation enthalpies by 0.08 eV per atom and volumes by 2% on average. Its competing phases and elements may have used any of our builds. Put on one zero, their energies agreed within 0.13 meV per atom in nine of ten, but about one magnetic run in fifty ended in another state."}, "notes": ["A learned potential took the relaxation's first steps, and DFT finished it. No distortion of lower symmetry was looked for, except any that an order of spins or orbitals brings, so the crystal may be unstable against one.", "The hull is built from a list of measured and predicted phases of these elements, in the same method. Most of those were relaxed by a learned potential and then loosely by DFT, which in a few left the potential's cell as it was.", "In our tests the cohesive energies of 22 transition metals missed by 0.4 eV per atom on average, and a compound carries its elements' errors in proportion.", "The states at the Fermi level are averaged over about 0.1 eV.", "The formation energy is relative to bcc Mo, ferromagnetic fcc Ni and fcc Rh.", "Our list of phases has no other structure of this formula, so none was compared.", "r²SCAN can give a metal moments that are too large, or that the real one lacks, and can choose the wrong order."], "structure": {"cell": {"a": 6.996, "c": 4.199}, "sites": [["Mo", "2c", "1/3", "2/3", 0.25], ["Ni", "6h", 0.0427, 0.2251, 0.25], ["Rh", "6h", 0.4556, 0.3673, 0.25]], "relaxed_in": "r²SCAN", "before_relaxation": {"source": "a calculated one from the Alexandria database", "space_group": "P6_3/m", "cell": {"a": 7.071, "c": 4.244}, "sites": [["Mo", "2c", "1/3", "2/3", 0.25], ["Ni", "6h", 0.0422, 0.2251, 0.25], ["Rh", "6h", 0.4565, 0.3685, 0.25]]}}, "values": {"formation_energy_eV_per_atom": -0.078, "energy_above_hull_meV_per_atom": 71, "cohesive_energy_eV_per_atom": 5.21, "band_gap_eV": 0.0, "states_at_fermi_level_per_eV_per_atom": 0.93, "unenhanced_sommerfeld_coefficient_mJ_per_K2_per_mol_of_atoms": 2.2, "density_g_per_cm3": 10.83, "volume_Å3_per_atom": 12.72, "magnetic_order": "ferromagnetic", "kind_of_order_is_decided_in_this_method": true, "net_moment_μB_per_formula_unit": 2.55, "dimensions_of_bonding": 3, "is_polar": false, "nearest_neighbours_Å": {"Ni–Ni": 2.51, "Ni–Rh": 2.53, "Mo–Rh": 2.63}, "neighbours": {"Mo": "9 Rh (3 at 2.63 and 6 at 2.65 Å) and 3 Ni at 2.72 Å [anticuboctahedron]", "Ni": "6 Ni (2 at 2.51 and 4 at 2.55 Å), 5 Rh at 2.53 to 2.81 Å and 1 Mo at 2.72 Å [anticuboctahedron]", "Rh": "5 Ni at 2.53 to 2.81 Å, 3 Mo (1 at 2.63 and 2 at 2.65 Å) and 4 Rh (2 at 2.66 and 2 at 2.79 Å) [anticuboctahedron]"}, "lowest_mixture_of_other_formulas": [{"formula": "MoRh3", "space_group": "P6_3/mmc", "share_of_atoms": 0.571, "formation_energy_eV_per_atom": -0.262, "structure_is_from": "the Materials Project"}, {"formula": "Ni", "share_of_atoms": 0.429}], "energy_above_that_mixture_meV_per_atom": 71}, "run_times": {"relaxation_and_ground_state": ["The learned potential PET-OMat, first guess at the structure, which DFT may not use (14 atoms): 11 s on 4 vCPUs (AMD EPYC).", "r²SCAN single point, 2 runs (14 atoms): 15 s (96 k-points, spin-polarised) and 15 s (360 k-points, light settings) on 4 vCPUs (AMD EPYC).", "r²SCAN single point, 12 runs (spin-polarised): from 22 s (14 atoms, 588 k-points) to 2.2 min (28 atoms, 288 k-points) on 16 vCPUs, summing to 10 min.", "r²SCAN relaxation, 2 runs (spin-polarised, 5 steps): 32 s (14 atoms, 243 k-points) and 84 s (28 atoms, 135 k-points) on 16 vCPUs (Intel Xeon).", "r²SCAN single point with band energies (14 atoms, 576 k-points, bands at 174 k-points, spin-polarised): 54 s on 16 vCPUs (Intel Xeon).", "Together these used 3.5 vCPU-hours."]}}